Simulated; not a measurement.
{"formula": "Tl2ReBr4Cl2", "space_group": "C2/m", "property": "band gap", "method": {"name": "HSE06, without phonons or spin–orbit coupling", "program": "dft", "known_error": "In our one test on a magnet of a 4d or 5d metal HSE06's gap was about 2 eV wider than the measured one, and in 44 magnetic insulators of 3d metals it missed by 0.7 eV on average."}, "notes": ["Whether the gap is direct is judged in the zone of the magnetic cell, which is twice as large as the crystal's primitive cell and folds its bands.", "Spin–orbit coupling, which is left out, may change this gap.", "The remaining notes are on the crystal's structure and ground state.", "The magnetic orders were compared without spin–orbit coupling, which is strong on Re, and can change which is lowest.", "r²SCAN+rVV10 can choose the wrong magnetic order, or give one to a crystal that really has none."], "structure": {"cell": {"a": 12.024, "b": 7.243, "c": 7.376, "beta": 127.24}, "sites": [["Tl", "4i", 0.2488, 0, 0.7277], ["Re", "2a", 0, 0, 0], ["Br", "8j", 0.0227, 0.2444, 0.7822], ["Cl", "4i", 0.2436, 0, 0.2805]], "relaxed_in": "r²SCAN+rVV10", "starting_structure": "a calculated one from the Alexandria database"}, "values": {"band_gap_eV": 2.38, "gap_type": "indirect", "least_direct_gap_eV": 2.72, "band_gap_with_spin_orbit_eV": null}, "ground_state": {"method": "r²SCAN+rVV10", "program": "dft", "energy_above_hull_meV_per_atom": 0, "band_gap_eV": 1.47, "band_gap_with_spin_orbit_eV": 1.3, "magnetic_order": "antiferromagnetic"}, "notes_on_the_results": {"notes": ["HSE06 with spin–orbit coupling isn't set up here for magnets. The change that the coupling makes in r²SCAN+rVV10 would leave a gap of 2.21 eV, but what it does to this partly filled shell there needn't hold in HSE06."]}, "run_times": {"this_property": ["HSE06 single point with band energies (18 atoms, 18 k-points, bands at 6 k-points, spin-polarised): 73 s on 16 vCPUs (Intel Xeon)."]}}